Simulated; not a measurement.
{"formula": "Sc2CoGaC", "space_group": "P4/mmm", "property": "magnetic ordering temperature, exchange couplings and magnons", "method": {"name": "r²SCAN linear response, with a classical Monte Carlo", "program": "The DFT code and UppASD 6.0.2"}, "notes": ["The spins are turned slightly, with all the electrons free to relax, and the energy is mapped on E = −Σ J e·e over pairs of unit vectors, so a positive J favours parallel spins.", "The Curie–Weiss temperature is much rougher than an ordering temperature, and can have the wrong sign where couplings compete.", "A coupling's neighbours are the number of such pairs that an atom of its first site has, on average.", "The remaining notes are on the crystal's structure and ground state.", "r²SCAN puts the magnetic metals Cr, Fe and Co too low in energy beside many of their compounds, so one that has been made can seem unstable, most of all where that element is among its competing phases.", "r²SCAN can give a metal moments that are too large, or that the real one lacks, and can choose the wrong order."], "caution": "Some of these results are doubtful; see the notes after them.", "structure": {"cell": {"a": 4.509, "c": 3.738}, "sites": [["Sc", "2e", 0, 0.5, 0.5], ["Co", "1a", 0, 0, 0], ["Ga", "1c", 0.5, 0.5, 0], ["C", "1b", 0, 0, 0.5]], "relaxed_in": "r²SCAN", "starting_structure": "a calculated one from the Alexandria database"}, "values": {"neel_temperature_K": 326, "mean_field_temperature_K": 548, "curie_weiss_temperature_K": 96, "model_keeps_the_order": true, "magnon_bandwidth_meV": 332, "fastest_magnon_speed_km_per_s": 53, "slowest_magnon_speed_km_per_s": 37, "mean_spins_with_what_they_induce_μB": {"Co": 1.93}, "chief_couplings": [{"pair": "Co–Co", "distance_Å": 3.74, "neighbours": 2, "spins": "parallel", "J_meV": 50.0}, {"pair": "Co–Co", "distance_Å": 4.51, "neighbours": 2, "spins": "opposed", "J_meV": -7.3}, {"pair": "Co–Co", "distance_Å": 4.51, "neighbours": 2, "spins": "parallel", "J_meV": -4.0}, {"pair": "Co–Co", "distance_Å": 5.86, "neighbours": 4, "spins": "parallel", "J_meV": 4.7}, {"pair": "Co–Co", "distance_Å": 5.86, "neighbours": 4, "spins": "opposed", "J_meV": 2.9}, {"pair": "Co–Co", "distance_Å": 6.38, "neighbours": 4, "spins": "opposed", "J_meV": -14.9}, {"pair": "Co–Co", "distance_Å": 7.48, "neighbours": 2, "spins": "parallel", "J_meV": -13.6}, {"pair": "Co–Co", "distance_Å": 8.73, "neighbours": 4, "spins": "parallel", "J_meV": 2.7}, {"pair": "Co–Co", "distance_Å": 8.73, "neighbours": 4, "spins": "opposed", "J_meV": -0.5}]}, "ground_state": {"method": "r²SCAN", "program": "dft", "energy_above_hull_meV_per_atom": 55, "magnetic_order": "antiferromagnetic"}, "notes_on_the_results": {"notes": ["In this calculation it is a metal. The moment on C (0.12 μB) counts as induced, and not as a spin. Induced moments are by Hirshfeld's partitioning.", "All of one atom's couplings add up to: Co +166 meV. In such a sum each counts as positive where it favours this order. The model fades them out between 12 and 24 Å, and each sum is of the faded ones, though the chief couplings are given whole. Pairs that the crystal's symmetry relates have different couplings in this order, which no Heisenberg model on a rigid lattice would give. The couplings are therefore averaged for all but the magnons, and then add up to: Co +142 meV. In the model, parallel spins lie 58 meV per spin above this order, with the structure held.", "In the model this order is stable against every small turn, so no spiral, canting or other order lies lower.", "Couplings that oppose this order cancel 39% of those that favour it. The Monte Carlo's figure is sensitive to errors in that share.", "The magnons are from linear spin-wave theory without anisotropy. The higher magnons would be broadened by the electrons' spin flips.", "The response is on a k-mesh of 702 points, with a smearing of 0.1 eV.", "A metal's distant couplings converge slowly. In our test on 142 metals of up to 16 atoms, by the force theorem, a k-mesh 1.5 times as fine, with the couplings faded out by 36 Å, changed the mean-field temperature by a median 1%. It changed those stiffnesses and magnon speeds that we would give as values by a median 3%, and one in ten by over 14%, and it reversed the order's stability against small turns in 9 of the metals."]}, "run_times": {"this_property": ["r²SCAN single point (10 atoms, 108 k-points, spin-polarised, light settings): 11 s on 4 vCPUs (AMD EPYC).", "r²SCAN single point with exchange couplings (10 atoms, 702 k-points, spin-polarised): 8.3 min on 8 vCPUs (Intel Xeon).", "UppASD, classical Heisenberg Monte Carlo temperature scan with the model's ground state and spin waves (2 spins and 772 couplings per cell, supercells of some thousands of spins): 5.8 min on 2 vCPUs (AMD EPYC).", "Together these used 79 vCPU-minutes."]}}